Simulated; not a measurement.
{"formula": "Fe3In2S2", "space_group": "R-3m", "property": "Bader charges", "method": {"name": "r²SCAN, with Bader's analysis of the density", "program": "our DFT code", "known_error": "In our tests on over 100 crystals, our DFT code's and VASP's mean charges of an element differed by 0.01 e in the median, and by about 0.3 e at most, in perchlorates, where our DFT code's match a calculation with all the electrons."}, "notes": ["Sites are numbered by element in the order of the structure's list, and are given only where an element's atoms differ by 0.05 e or more.", "A Bader charge is not an oxidation state: in a salt it's usually smaller, and in an alloy it also counts how the atoms share the space.", "Our own script averages the atoms' charges, and gives any maximum of the density on a bond between two like atoms of a non-metal or metalloid to those atoms.", "Electrons between the atoms, as in an electride, count as an atom's unless the density has a maximum there.", "The remaining notes are on the crystal's structure and ground state.", "r²SCAN can give a metal moments that are too large, or that the real one lacks, and can choose the wrong order.", "r²SCAN puts the magnetic metals Cr, Fe and Co too low in energy beside many of their compounds, so this crystal's energy above the hull may be too high."], "structure": {"cell": {"a": 5.392, "c": 14.25}, "sites": [["Fe", "9d", 0.5, 0, 0.5], ["In", "3a", 0, 0, 0], ["In", "3b", 0, 0, 0.5], ["S", "6c", 0, 0, 0.2799]], "relaxed_in": "r²SCAN", "starting_structure": "a calculated one from the Alexandria database"}, "values": {"mean_charges_e": {"Fe": 0.35, "In": 0.39, "S": -0.92}, "charges_of_unlike_sites_e": {"In1": 0.48, "In2": 0.31}, "mean_basin_volumes_Å3": {"Fe": 12.4, "In": 20.2, "S": 21.0}}, "ground_state": {"method": "r²SCAN", "program": "our DFT code", "energy_above_hull_meV_per_atom": 145, "magnetic_order": "ferromagnetic"}, "run_times": {"this_property": ["Our DFT code, r²SCAN single point with Bader charges (7 atoms, 800 k-points, spin-polarised): 74 s on 4 vCPUs (AMD EPYC)."]}}